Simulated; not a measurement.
{"formula": "Ti2CrRu", "space_group": "P4/mmm", "property": "Mössbauer parameters", "of": {"nucleus": "99Ru"}, "method": {"name": "r²SCAN", "program": "dft", "known_error": "In our tests its isomer shifts missed 11 measured ones by 0.06 mm/s on average, of a range of 1.9."}, "notes": ["The parameters are for atoms at rest. Velocities are for the γ ray of 89.4 keV. The coupling is eQVzz, for the excited level's tabulated quadrupole moment Q of +231 mb (Stone, IAEA, INDC(NDS)-0833, 2021).", "The hyperfine field rests on the calculated magnetic order, leaves out its orbital and dipolar parts, which can be as large, and isn't given as a value. In our tests on two oxides, with parallel spins, it was 0.9 and 2.9 times the measured one.", "The isomer shift is against Ru metal, from the density at the nucleus by a straight line that is fitted to the measured shifts of 11 sites. Four of those are complex ions, which we calculated in salts of our own choice. We haven't compared this nucleus's calculated couplings with measured ones.", "The gradients are those of the magnetic state, whose order, uneven filling of the orbitals or slight distortion can give a site a gradient or an asymmetry that the structure's symmetry forbids.", "The remaining notes are on the crystal's structure and ground state.", "r²SCAN puts the magnetic metals Cr, Fe and Co too low in energy beside many of their compounds, so one that has been made can seem unstable, most of all where that element is among its competing phases.", "r²SCAN can give a metal moments that are too large, or that the real one lacks, and can choose the wrong order."], "caution": "The crystal's structure or ground state is in some doubt; see the notes after the results.", "values": {"sites": {"Ru": {"isomer_shift_mm_per_s": 0.06, "quadrupole_coupling_mm_per_s": -0.2, "Vzz_1e21_V_per_m2": -2.61, "asymmetry": 0, "Vzz_axis": "along c", "contact_hyperfine_field_T": null}}}, "structure": {"cell": {"a": 3.058, "c": 6.197}, "sites": [["Ti", "2g", 0, 0, 0.2531], ["Cr", "1c", 0.5, 0.5, 0], ["Ru", "1d", 0.5, 0.5, 0.5]], "relaxed_in": "r²SCAN", "starting_structure": "a calculated one from the Alexandria database"}, "ground_state": {"method": "r²SCAN", "program": "dft", "energy_above_hull_meV_per_atom": 49, "magnetic_order": "ferromagnetic", "kind_of_order_is_decided_in_this_method": false}, "notes_on_the_results": {"notes": ["At Ru the calculation gives a contact hyperfine field of +1.3 T, counted as positive along the crystal's net spin moment.", "By Löwdin's projections, Ru's d orbitals hold 7.46 electrons, and dxy + dx²−y² − (dxz + dyz)/2 − dz² is +0.01, with z along the axis of Vzz. These counts move charge from anions to cations, so they compare only between sites with like neighbours, and to about 0.03 electron. A positive imbalance makes Vzz more positive, but uneven p orbitals, which aren't counted, often outweigh it.", "The remaining notes are on the crystal's structure and ground state.", "The magnetic order is undecided, since the lowest states are too close to rank with confidence."]}, "run_times": {"this_property": ["r²SCAN single point with electric field gradients, 2 runs (4 atoms, spin-polarised): 58 s (6,498 k-points) and 2.0 min (16,848 k-points) on 16 vCPUs (Intel Xeon).", "r²SCAN single point (4 atoms, 3,584 k-points, spin-polarised): 90 s on 4 vCPUs (Intel Xeon).", "Together these used 54 vCPU-minutes."]}}